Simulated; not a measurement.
{"formula": "CrSnGeO6", "space_group": "P4_2nm", "property": "refractive index and optical absorption", "method": {"name": "r²SCAN+U by independent particles, moved to HSE06's gap, without excitons, local fields, phonons or spin–orbit coupling", "program": "dft", "known_error": "We have no test on magnets, and in our tests on 54 other crystals with direct gaps over 1.2 eV, it missed the refractive index measured below the gap by 3% on average."}, "notes": ["HSE06 can hold up moments and open a false gap in a compound that is really a metal, as many with one d electron or a mixed valence are.", "The onsets share the error of HSE06's gap. In our tests on 44 magnetic insulators of 3d metals, HSE06 missed the measured gap, mostly an edge of absorption, by 0.7 eV on average, and was usually too wide.", "Coordinates of k are in the reciprocal axes of the conventional cell.", "The remaining notes are on the crystal's structure and ground state.", "r²SCAN+U can choose the wrong magnetic order, or give one to a crystal that really has none."], "caution": "Some of these results are doubtful; see the notes after them.", "structure": {"cell": {"a": 4.521, "c": 9.034}, "sites": [["Cr", "2a", 0, 0, 0], ["Sn", "2a", 0, 0, 0.3318], ["Ge", "2a", 0, 0, 0.6669], ["O", "4c", 0.1833, 0.1833, 0.8306], ["O", "4c", 0.2022, 0.2022, 0.5091], ["O", "4c", 0.2043, 0.2043, 0.1575]], "relaxed_in": "r²SCAN+U (U = 1 eV on Cr)", "starting_structure": "a calculated one from the Alexandria database"}, "values": {"refractive_index_at_long_wavelengths": 2.28, "electronic_permittivity": 5.19, "refractive_index_at_589_nm": 2.61, "refractive_index_at_589_nm_by_polarisation": {"across c": 2.6, "along c": 2.64}, "birefringence_at_long_wavelengths": 0.041, "birefringence_at_589_nm": 0.038, "abbe_number": null, "onset_of_direct_absorption_at_1_per_μm_eV": 2.06, "onset_above_band_gap_eV": 0.05, "onset_of_direct_absorption_at_10_per_μm_eV": 2.35, "direct_absorption_at_589_nm_per_μm": 1.6, "efficiency_of_an_ideal_solar_cell_0.5_μm_thick_by_direct_absorption_percent": 20.6}, "ground_state": {"method": "r²SCAN+U", "program": "dft", "energy_above_hull_meV_per_atom": 61, "magnetic_order": "ferromagnetic", "kind_of_order_is_decided_in_this_method": false}, "notes_on_the_results": {"notes": ["Every transition is moved up by 1.46 eV, which makes the least direct gap 2.02 eV, as in HSE06. That is also its band gap, to within 0.02 eV.", "The transition across r²SCAN+U's least direct gap, at a point near k = (0, 0, 0.42), is forbidden or nearly so: its Kane energy 2|p|²/m is under 0.01 eV. No transition at that point up to 3.0 eV higher has a mean Kane energy of 1 eV.", "Some polarisation reaches 1 per μm at 2.04 eV, and at 2.19 eV all of them do, a spread of 0.15 eV. By axis, it is first reached at 2.04 eV across c and 2.19 eV along c.", "Up to 9 eV, the mean ε₂, smoothed, has peaks of 4.3 at 3.1 eV, 3.7 at 5.4 eV and 4.9 at 7.3 eV.", "Light of 589 nm lies above the direct gap, so the index there is the real part of a complex one, which we haven't tested and which can change fast with the wavelength. The mean index rises by 0.0269 from 656 to 486 nm, for an Abbe number of 60.2, which doesn't count, since the crystal absorbs at or near those wavelengths.", "Sunlight (AM1.5G) offers 14.4 mA/cm² above the band gap of 2.01 eV, of which a film 500 nm thick on a mirror, with no reflection at its front, absorbs 13.1. With only the radiative loss of a perfect absorber with that gap, a film's efficiency would be 20.6%. That is as uncertain as the absorption near the edge.", "The shift exceeds the gap that it corrects, so the strength of the absorption near the edge is uncertain. Where that absorption is strong, the index is uncertain too, even at long wavelengths. In a magnet one shift for all transitions is crude, and those within an ion's own shell, which colour many such crystals, are missing.", "The remaining notes are on the crystal's structure and ground state.", "The magnetic order is undecided, since the lowest states are too close to rank with confidence.", "The gap depends on the order: in r²SCAN+U and on the same k-points, another state, with opposed spins and no net moment, has a gap that is 0.25 eV wider.", "In our tests on oxides of tetravalent or pentavalent Cr, so narrow a gap in r²SCAN with a U was typically a quarter of HSE06's. So it may be several times too narrow, though the only one that we could set against measurement was too wide."]}, "run_times": {"this_property": ["HSE06 single point with band energies (18 atoms, 75 k-points, bands at 7 k-points, spin-polarised): 77 s on 16 vCPUs (AMD EPYC).", "r²SCAN+U single point with independent-particle optics, 2 runs (18 atoms, 200 k-points, spin-polarised): 2.1 min (1 k-point for the optics, 33 empty bands) and 20 min (55 empty bands) on 4 vCPUs (AMD EPYC).", "Together these used 1.8 vCPU-hours."]}}